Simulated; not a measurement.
{"material": "amorphous Si₈₅B₁₅ at 2.456 g/cm³", "family": "covalent amorphous films", "design": {"base": "Si", "second": "B", "second_percent": 15, "third": null, "third_percent": 0, "fourth": null, "fourth_percent": 0, "packing": 105}, "nominal_atomic_percent": {"B": 15.0, "Si": 85.0}, "method": "One cell of this glass, which learned potentials quenched from the melt and DFT then relaxed. One cell's values scatter about the glass's. Springs hindered gas molecules from forming while it was hot, and where there is Si they also hinder any O from bonding to C or H. The density is an input. So fast a quench leaves far more dangling bonds than a real film has, and the composition may really crystallise or unmix. VASP then calculated the cells in r²SCAN+rVV10 at one k-point, without spin. A cell counts as relaxed if no force is over 0.15 eV/Å. A learned potential proposes how the ions follow a strain or a field, and directions in which it slides are pinned. That can leave one cell's modulus a fifth too high. The moduli are Voigt's averages, an upper bound. Neighbours are counted within 0.4 Å of the sum of their covalent radii but not across four-membered rings, and their means are over the atoms other than hydrogen. The mean bond length averages each kind of bond's median, and leaves out bonds to hydrogen. The formation energy is from the elements' crystals and molecules, whose runs had their own cutoff and k-meshes, with no correction. The electrons' responses are plain r²SCAN's. The spectrum is of independent electrons on a finer mesh, with the empty bands raised by HSE06's shift. The index is at 633 nm, from ε∞ in a finite field, with that spectrum's dispersion. A defect's absorption can pull a cell's index below √ε∞.", "check_against_measurements": {"summary": "Against measurements on deposited films, at their measured densities, this method's mean error, and its root-mean-square error in a change, were: Young's modulus 15% high and 31% (9 cases, and 4 with no value); index 31% high and 76% (10 cases, and 7 with no value); dielectric constant κ 4% low and 23% (13 cases, and 1 with no value). Over amorphous materials of all sorts, they were 1% high and 2% for 50 bond lengths, and 1% high and 13% for 53 coordination numbers. The index did no better than predicting no change. No formation energy or thermal conductivity was compared.", "properties": {"Young's modulus": {"bar": "missed, with an error in a change of 31%, against a bar of 22% and 143% for predicting no change", "least_change_taken_as_resolved": "37%"}, "dielectric constant κ": {"bar": "missed, with an error in a change of 23%, against a bar of 15% and 40% for predicting no change", "least_change_taken_as_resolved": "27%"}, "mean bond length": {"bar": "missed, with an error in a change of 2.7% among films, against a bar of 2% and 22% for predicting no change", "least_change_taken_as_resolved": "4%"}, "mean coordination number": {"bar": "missed, with an error in a change of 13% (15% among films), against a bar of 10% and 69% for predicting no change", "least_change_taken_as_resolved": "17%"}}, "failed": {"refractive index": "an error in a change of 76%, against a bar of 3.5% and 18% for predicting no change"}}, "atoms_in_the_cell": {"B": 14, "Si": 83}, "density_g_per_cm3": 2.456, "youngs_modulus_gpa": 123.664, "mean_coordination": 4.165, "mean_bond_length_angstrom": 2.255, "formation_energy_ev_per_atom": 0.302, "pressure_gpa": 1.575, "bulk_modulus_gpa": 96.634, "shear_modulus_gpa": 48.054, "hse06_gap_between_levels_at_gamma_ev": 0.18, "failures": ["It gave no response to a field. Its gap in r²SCAN is under 0.25 eV, which is too narrow for a finite field."], "structure_from_the_learned_potential": {"cubic_cell_side_angstrom": 11.884, "positions_angstrom": {"B": [[2.08, 9.788, 0.301], [11.765, 1.413, 10.155], [0.563, 2.702, 9.295], [8.538, 10.161, 10.862], [8.068, 9.376, 0.447], [9.127, 10.736, 0.471], [5.756, 4.88, 5.28], [11.871, 0.882, 6.25], [5.532, 6.011, 8.69], [10.399, 3.552, 6.482], [4.98, 1.565, 2.311], [3.084, 10.837, 8.22], [10.25, 0.844, 9.437], [11.649, 1.193, 4.522]], "Si": [[2.009, 3.675, 6.586], [9.409, 9.926, 4.592], [3.964, 5.27, 4.453], [10.609, 4.043, 0.135], [1.052, 8.083, 5.098], [3.892, 10.209, 3.287], [2.459, 3.933, 0.486], [0.049, 8.702, 7.114], [6.498, 10.614, 7.287], [8.562, 4.08, 8.952], [1.946, 5.786, 7.586], [5.688, 3.039, 5.969], [5.25, 11.318, 5.119], [9.051, 1.96, 6.408], [6.76, 0.56, 8.678], [5.538, 8.306, 3.77], [3.325, 0.101, 6.569], [2.869, 6.864, 5.76], [10.359, 0.365, 7.45], [7.649, 7.088, 3.151], [10.784, 3.082, 4.604], [1.54, 1.649, 3.386], [3.954, 9.672, 0.927], [0.276, 7.199, 1.722], [8.391, 6.944, 6.585], [2.285, 3.681, 4.31], [11.503, 6.696, 3.885], [9.777, 9.307, 9.604], [10.475, 6.433, 0.289], [3.499, 0.014, 9.906], [8.435, 7.465, 0.955], [8.231, 8.941, 7.815], [0.236, 1.061, 0.205], [6.639, 9.511, 10.746], [5.475, 7.94, 9.361], [10.022, 10.044, 6.838], [4.23, 6.568, 2.554], [1.401, 11.865, 5.203], [2.38, 6.234, 1.089], [4.821, 8.044, 6.052], [11.273, 7.571, 10.262], [5.784, 4.985, 1.837], [9.406, 7.577, 4.518], [11.666, 6.577, 8.167], [5.098, 7.826, 11.828], [2.3, 11.781, 0.114], [11.498, 11.166, 9.873], [7.066, 4.905, 3.756], [10.525, 3.035, 9.879], [5.858, 1.476, 4.168], [0.723, 9.495, 1.682], [7.517, 10.714, 1.818], [4.544, 9.509, 7.894], [8.754, 3.307, 3.385], [0.309, 4.49, 3.484], [6.124, 6.205, 6.737], [4.045, 2.19, 9.436], [1.6, 9.954, 3.84], [6.674, 5.008, 9.995], [1.492, 8.727, 10.586], [3.814, 2.337, 7.132], [8.507, 0.226, 10.247], [6.149, 0.529, 1.08], [7.127, 10.132, 4.041], [4.604, 3.156, 1.112], [11.137, 10.703, 0.371], [7.439, 1.83, 11.583], [3.088, 7.061, 10.849], [6.732, 6.169, 0.102], [10.201, 0.061, 3.662], [3.3, 0.494, 2.246], [8.218, 1.251, 4.331], [3.558, 5.513, 9.203], [9.845, 5.262, 7.372], [0.504, 3.157, 1.465], [5.121, 11.119, 11.345], [0.121, 2.621, 7.32], [7.25, 2.577, 7.665], [5.651, 3.085, 10.844], [8.978, 2.756, 1.148], [9.781, 0.518, 1.433], [2.261, 3.585, 10.037], [1.334, 10.01, 8.638]]}}, "structure_relaxed_by_dft": {"cubic_cell_side_angstrom": 11.884, "positions_angstrom": {"B": [[2.0, 9.776, 0.343], [11.883, 1.475, 10.161], [0.628, 2.773, 9.29], [8.51, 10.16, 10.792], [8.126, 9.387, 0.467], [9.172, 10.744, 0.406], [5.699, 4.883, 5.241], [11.749, 0.911, 6.235], [5.587, 6.051, 8.678], [10.387, 3.519, 6.468], [4.962, 1.597, 2.287], [3.09, 10.824, 8.275], [10.361, 0.878, 9.504], [11.639, 1.166, 4.441]], "Si": [[2.019, 3.697, 6.61], [9.439, 9.901, 4.777], [3.928, 5.313, 4.437], [10.562, 4.011, 0.124], [1.031, 8.07, 5.122], [3.838, 10.188, 3.34], [2.431, 3.946, 0.493], [0.07, 8.662, 7.159], [6.516, 10.605, 6.999], [8.614, 4.124, 8.959], [1.996, 5.796, 7.625], [5.652, 3.056, 5.928], [5.01, 11.423, 5.088], [8.956, 2.016, 6.398], [7.644, 0.478, 8.044], [5.551, 8.409, 3.832], [3.249, 0.14, 6.649], [2.892, 6.916, 5.804], [10.266, 0.381, 7.506], [7.626, 7.138, 3.13], [10.701, 3.041, 4.561], [1.556, 1.628, 3.44], [3.892, 9.652, 0.948], [0.223, 7.165, 1.743], [8.401, 6.848, 6.515], [2.254, 3.715, 4.307], [11.481, 6.671, 3.92], [9.759, 9.272, 9.519], [10.44, 6.387, 0.286], [3.523, 0.009, 9.958], [8.439, 7.474, 0.947], [7.954, 8.737, 7.81], [0.286, 1.08, 0.228], [6.643, 9.462, 10.886], [5.959, 8.026, 9.12], [10.02, 9.991, 7.066], [4.213, 6.643, 2.538], [1.344, 11.873, 5.232], [2.325, 6.231, 1.108], [4.874, 8.09, 6.091], [11.257, 7.533, 10.264], [5.762, 4.991, 1.797], [9.391, 7.582, 4.508], [11.697, 6.537, 8.181], [4.908, 7.606, 0.287], [2.297, 11.76, 0.113], [11.425, 11.081, 9.843], [7.019, 4.922, 3.735], [10.55, 3.025, 9.845], [5.807, 1.491, 4.125], [0.662, 9.457, 1.747], [7.6, 10.787, 1.833], [4.652, 9.596, 7.938], [8.644, 3.24, 3.346], [0.253, 4.473, 3.518], [6.125, 6.18, 6.704], [4.04, 2.203, 9.467], [1.536, 9.94, 3.879], [6.702, 5.018, 9.985], [1.449, 8.714, 10.625], [3.821, 2.357, 7.169], [8.573, 0.219, 10.23], [6.13, 0.519, 1.085], [7.208, 10.322, 4.159], [4.581, 3.166, 1.053], [11.192, 10.707, 0.36], [7.399, 1.773, 11.521], [3.041, 7.066, 10.887], [6.762, 6.178, 0.077], [10.172, 0.009, 3.675], [3.294, 0.511, 2.207], [8.182, 1.152, 4.376], [3.627, 5.591, 9.237], [9.883, 5.251, 7.355], [0.459, 3.159, 1.43], [5.108, 11.053, 11.404], [0.123, 2.636, 7.303], [7.175, 2.705, 7.683], [5.683, 3.092, 10.8], [8.923, 2.712, 1.106], [9.806, 0.503, 1.422], [2.315, 3.648, 10.042], [1.342, 9.977, 8.672]]}}, "run_times": ["melt and quenches on learned NEPs in LAMMPS, and an anneal on PET-MAD-S 1.6, 6 runs (97 to 104 atoms): 2,936 to 3,270 s each on 4 vCPUs (AMD EPYC).", "r²SCAN+rVV10 relaxation in VASP, 6 runs (97 to 104 atoms): 278 to 747 s each on 16 vCPUs (AMD EPYC, Intel Xeon).", "r²SCAN response to a field in VASP, with no result, 3 runs: 47 to 69 s each on 16 vCPUs (AMD EPYC).", "r²SCAN+rVV10 elastic constants in VASP, 6 runs (97 to 104 atoms): 420 to 972 s each on 16 vCPUs (AMD EPYC, Intel Xeon).", "HSE06 levels in VASP, 4 runs (97 to 104 atoms): 70 to 106 s each on 16 vCPUs (AMD EPYC, Intel Xeon).", "r²SCAN optical spectrum in VASP, 4 runs (97 to 104 atoms): 251 to 472 s each on 16 vCPUs (AMD EPYC, Intel Xeon).", "r²SCAN response to a field in VASP (104 atoms): 1,487 s on 16 vCPUs (Intel Xeon).", "r²SCAN+rVV10 force constants in VASP (104 atoms): 502 s on 16 vCPUs (Intel Xeon)."]}